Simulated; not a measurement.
{"formula": "BaPd4CuSb2", "space_group": "R-3m", "property": "electric field gradients and quadrupole couplings", "method": {"name": "r²SCAN", "program": "our DFT code", "known_error": "In our tests on 74 crystals, 83 quadrupole couplings of various elements lay typically 10% from the measured ones, and within 25% four times in five, though small ones can be far off."}, "notes": ["The gradients are for atoms at rest. Vzz is the tensor's principal value of largest size. A coupling is the size of eQVzz/h, for the isotope's tabulated quadrupole moment Q (Stone, IAEA, INDC(NDS)-0833, 2021). A site's number counts its element's sites in the structure's order.", "Spin–orbit coupling is left out, which can move the gradients at and beside Sb. In our tests it moved some heavy elements' by next to nothing, and Bi's in Bi₂Se₃ by over half."], "caution": "Some of these results are doubtful; see the notes after them.", "structure": {"cell": {"a": 4.471, "c": 28.703}, "sites": [["Ba", "3a", 0, 0, 0], ["Pd", "6c", 0, 0, 0.141], ["Pd", "6c", 0, 0, 0.413], ["Cu", "3b", 0, 0, 0.5], ["Sb", "6c", 0, 0, 0.2372]], "relaxed_in": "r²SCAN", "starting_structure": "a calculated one from the Alexandria database"}, "values": {"sites": {"Ba": {"Vzz_1e21_V_per_m2": -5.48, "asymmetry": 0.0, "isotope": "137Ba", "quadrupole_coupling_size_MHz": 31.3, "highest_NQR_line_MHz": 15.6}, "Pd1": {"Vzz_1e21_V_per_m2": 1.99, "asymmetry": 0.0, "isotope": "105Pd", "quadrupole_coupling_size_MHz": 31.8, "highest_NQR_line_MHz": 9.55}, "Pd2": {"Vzz_1e21_V_per_m2": -0.91, "asymmetry": 0.0, "isotope": "105Pd", "quadrupole_coupling_size_MHz": 14.5, "highest_NQR_line_MHz": 4.36}, "Cu": {"Vzz_1e21_V_per_m2": -1.22, "asymmetry": 0.0, "Vzz_axis": "along c (towards a neighbouring Pd)", "isotope": "63Cu", "quadrupole_coupling_size_MHz": 6.52, "highest_NQR_line_MHz": 3.26}, "Sb": {"Vzz_1e21_V_per_m2": -2.92, "asymmetry": 0.0, "isotope": "121Sb", "quadrupole_coupling_size_MHz": 38.4, "highest_NQR_line_MHz": 11.5}}}, "ground_state": {"method": "r²SCAN", "program": "our DFT code", "energy_above_hull_meV_per_atom": 101, "magnetic_order": "none"}, "notes_on_the_results": {"notes": ["At Cu, a coarser mesh of k-points changes the gradient by 6%.", "By Löwdin's projections, Cu's d orbitals hold 9.81 electrons, and dxy + dx²−y² − (dxz + dyz)/2 − dz² is −0.02, with z along the axis of Vzz. These counts move charge from anions to cations, so they compare only between sites with like neighbours, and to about 0.03 electron. A positive imbalance makes Vzz more positive, but uneven p orbitals, which aren't counted, often outweigh it.", "The gradient at Pd1 and Pd2 is what is left of large parts that cancel. In our repeats of gradients over 0.3 × 10²¹ V/m² that passed our other checks, our DFT code's and VASP's sizes differed by over a quarter at 3 of 36 sites of Pd and 12 of 55 of Pt.", "At Ba, Pd1, Pd2 and Sb, a coarser mesh of k-points may change the gradient by up to a quarter, or by 0.04 × 10²¹ V/m² where it is small."]}, "run_times": {"this_property": ["Our DFT code, r²SCAN single point with electric field gradients, 2 runs (8 atoms): 11 s (1,372 k-points) and 12 s (2,700 k-points) on 16 vCPUs (AMD EPYC).", "Our DFT code, r²SCAN single point (8 atoms, 675 k-points): 37 s on 4 vCPUs (Intel Xeon).", "Together these used 8.6 vCPU-minutes."]}}